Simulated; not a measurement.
{"formula": "Sr2YPt4Zn3", "space_group": "P-4m2", "property": "relaxed structure and formation energy", "method": {"name": "r²SCAN", "program": "our DFT code", "known_error": "On alloys and other crystals with few anions or none in our tests, it missed measured formation enthalpies by 0.05 eV per atom and volumes by 1.5% on average. Its competing phases and elements may have used any of our builds. Put on one zero, their energies agreed within 0.13 meV per atom in nine of ten, but about one magnetic run in fifty ended in another state."}, "notes": ["A learned potential took the relaxation's first steps, and DFT finished it. No distortion of lower symmetry was looked for, except any that an order of spins or orbitals brings, so the crystal may be unstable against one.", "The values with spin–orbit coupling rest on a further run, with no atom moved. All the others leave it out. In our tests on six compounds, our DFT code and VASP differed by 0.01 eV per atom on average in the coupling's effect on the formation energy.", "The hull is built from a list of measured and predicted phases of these elements, in the same method. Most of those were relaxed by a learned potential and then loosely by DFT, which in a few left the potential's cell as it was.", "In our tests the cohesive energies of 22 transition metals missed by 0.4 eV per atom on average, and a compound carries its elements' errors in proportion.", "The states at the Fermi level are averaged over about 0.1 eV.", "A label such as Pt1 counts that element's sites, in the structure's order.", "Our list of phases has no other structure of this formula, so none was compared."], "values": {"formation_energy_eV_per_atom": -0.817, "energy_above_hull_meV_per_atom": 74, "cohesive_energy_eV_per_atom": 4.3, "band_gap_eV": 0.0, "states_at_fermi_level_per_eV_per_atom": 0.48, "unenhanced_sommerfeld_coefficient_mJ_per_K2_per_mol_of_atoms": 1.13, "density_g_per_cm3": 9.81, "volume_Å3_per_atom": 21.01, "magnetic_order": "none", "formation_energy_with_spin_orbit_eV_per_atom": -0.786, "band_gap_with_spin_orbit_eV": 0.0, "states_at_fermi_level_with_spin_orbit_per_eV_per_atom": 0.45, "dimensions_of_bonding": 3, "is_polar": false, "nearest_neighbours_Å": {"Pt–Zn": 2.55, "Y–Pt": 2.77, "Sr–Zn": 3.25}, "neighbours": {"Sr": "7 Zn (4 at 3.25, 2 at 3.82 and 1 at 3.92 Å), 8 Pt (4 at 3.33 and 4 at 3.34 Å) and 2 Y at 3.82 Å", "Y": "4 Pt at 2.77 Å, 4 Zn at 3.04 Å and 4 Sr at 3.82 Å", "Pt1 and Pt2": "4 Zn at 2.55 Å, 4 Pt at 3.04 Å and 4 Sr at 3.33 Å [distorted cuboctahedron]", "Pt3": "3 Zn (1 at 2.57 and 2 at 2.77 Å), 2 Y at 2.77 Å and 4 Sr at 3.34 Å", "Zn1": "4 Pt at 2.77 Å, 4 Y at 3.04 Å and 4 Sr at 3.82 Å", "Zn2": "5 Pt (4 at 2.55 and 1 at 2.57 Å) and 4 Sr at 3.25 Å"}, "lowest_mixture_of_other_formulas": [{"formula": "SrPtZn", "space_group": "P6_3/mmc", "share_of_atoms": 0.545, "formation_energy_eV_per_atom": -0.778, "structure_is_from": "Alexandria"}, {"formula": "Y6Pt13Zn4", "space_group": "Im-3m", "share_of_atoms": 0.209, "formation_energy_eV_per_atom": -1.118, "structure_is_by_analogy": true}, {"formula": "YPtZn", "space_group": "Pnma", "share_of_atoms": 0.136, "formation_energy_eV_per_atom": -1.04, "structure_is_by_analogy": true}, {"formula": "SrPt3Zn2", "space_group": "P6/mmm", "share_of_atoms": 0.109, "formation_energy_eV_per_atom": -0.828, "structure_is_from": "Alexandria"}], "energy_above_that_mixture_meV_per_atom": 74}, "structure": {"cell": {"a": 4.293, "c": 11.398}, "sites": [["Sr", "2g", 0, 0.5, 0.2771], ["Y", "1a", 0, 0, 0], ["Pt", "1c", 0.5, 0.5, 0.5], ["Pt", "1d", 0, 0, 0.5], ["Pt", "2g", 0, 0.5, 0.8461], ["Zn", "1b", 0.5, 0.5, 0], ["Zn", "2g", 0, 0.5, 0.6208]], "relaxed_in": "r²SCAN", "before_relaxation": {"source": "a calculated one from the Alexandria database", "space_group": "P-4m2", "cell": {"a": 4.338, "c": 11.473}, "sites": [["Sr", "2g", 0, 0.5, 0.2771], ["Y", "1a", 0, 0, 0], ["Pt", "1c", 0.5, 0.5, 0.5], ["Pt", "1d", 0, 0, 0.5], ["Pt", "2g", 0, 0.5, 0.8468], ["Zn", "1b", 0.5, 0.5, 0], ["Zn", "2g", 0, 0.5, 0.6216]]}}, "notes_on_the_results": {"notes": ["The formation energy is relative to fcc Sr (ferromagnetic in r²SCAN, unlike the real metal; the moments lower that metal by about 8 meV per Sr atom), hcp Y (ferromagnetic in r²SCAN, unlike the real metal; the moments lower that metal by about 40 meV per Y atom), fcc Pt and hcp Zn.", "No lower state came from starting with parallel spins."]}, "run_times": {"relaxation_and_ground_state": ["The learned potential PET-MAD, first guess at the structure, which DFT may not use (10 atoms): 19 s on 4 vCPUs (AMD EPYC).", "Our DFT code, r²SCAN single point, 5 runs (10 atoms): from 11 s (144 k-points, light settings) to 24 s (384 k-points) on 4 vCPUs (AMD EPYC), summing to 94 s.", "Our DFT code, r²SCAN relaxation, 2 runs (10 atoms): 12 s (196 k-points, 5 steps) and 17 s (384 k-points, 4 steps) on 16 vCPUs (AMD EPYC).", "Our DFT code, r²SCAN single point with band energies (10 atoms, 256 k-points, bands at 121 k-points): 14 s on 16 vCPUs (AMD EPYC).", "Our DFT code, r²SCAN single point with density of states (10 atoms, 147 k-points, 1,176-point k-mesh for the density of states): 14 s on 16 vCPUs (AMD EPYC).", "Our DFT code, r²SCAN+SOC single point with density of states (10 atoms, 147 k-points, 1,176-point k-mesh for the density of states): 42 s on 16 vCPUs (AMD EPYC).", "Together these used 34 vCPU-minutes."]}}